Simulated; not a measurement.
{"formula": "PdAgSb6", "space_group": "C2/m", "property": "Mössbauer parameters", "of": {"nucleus": "121Sb"}, "method": {"name": "r²SCAN+rVV10", "program": "dft", "known_error": "In our tests its isomer shifts missed 16 measured ones by 0.5 mm/s on average, and its quadrupole couplings missed 83 measured ones of various elements, three of them Sb's, by 10% in the median."}, "notes": ["The parameters are for atoms at rest. Velocities are for the γ ray of 37.13 keV. The coupling is eQVzz, for the ground level's tabulated quadrupole moment Q of −543 mb (Stone, IAEA, INDC(NDS)-0833, 2021). A site's number counts its element's sites in the structure's order.", "The isomer shift is against InSb, from the density at the nucleus by a straight line that is fitted to the measured shifts of 16 sites. In our tests that line put InSb itself at +0.47 mm/s, and not at zero. How well it ranks similar crystals hasn't been tested.", "Spin–orbit coupling is left out, which can move the gradients at and beside Sb. In our tests it moved some heavy elements' by next to nothing, and Bi's in Bi₂Se₃ by over half.", "Where the asymmetry is near 1, the signs and Vzz's axis say little."], "caution": "Some of these results are doubtful; see the notes after them.", "values": {"sites": {"Sb1": {"isomer_shift_mm_per_s": -1.89, "quadrupole_coupling_mm_per_s": -3.66, "Vzz_1e21_V_per_m2": 8.35, "asymmetry": 0.34, "Vzz_axis": "along a"}, "Sb2": {"isomer_shift_mm_per_s": -1.84, "quadrupole_coupling_mm_per_s": 3.34, "Vzz_1e21_V_per_m2": 7.62, "asymmetry": 0.97}, "Sb3": {"isomer_shift_mm_per_s": -1.91, "quadrupole_coupling_mm_per_s": -3.48, "Vzz_1e21_V_per_m2": 7.94, "asymmetry": 0.75, "Vzz_axis": "at 87° to its shortest bond (to Pd)"}, "Sb4": {"isomer_shift_mm_per_s": -1.86, "quadrupole_coupling_mm_per_s": -3.6, "Vzz_1e21_V_per_m2": 8.22, "asymmetry": 0.81, "Vzz_axis": "at 87° to its shortest bond (to Pd)"}}, "mean_isomer_shift_mm_per_s": -1.88}, "structure": {"cell": {"a": 13.561, "b": 9.574, "c": 9.645, "beta": 134.77}, "sites": [["Pd", "4e", 0.25, 0.25, 0], ["Ag", "4f", 0.25, 0.25, 0.5], ["Sb", "4i", 0.1429, 0, 0.2915], ["Sb", "4i", 0.1572, 0, 0.0049], ["Sb", "8j", 0.0072, 0.3482, 0.8574], ["Sb", "8j", 0.1506, 0.1506, 0.6588]], "relaxed_in": "r²SCAN+rVV10", "starting_structure": "a calculated one from the Alexandria database"}, "ground_state": {"method": "r²SCAN+rVV10", "program": "dft", "energy_above_hull_meV_per_atom": 85, "magnetic_order": "none"}, "notes_on_the_results": {"notes": ["At Sb2 the asymmetry is so near 1 that the quadrupole coupling and Vzz have no sign.", "By Löwdin's projections, Sb1's valence shell holds 1.78 s and 3.36 p electrons, of which the p orbital along the axis of Vzz holds 1.02 electrons, and the two across it 1.17 each on average; Sb3's valence shell holds 1.77 s and 3.28 p electrons, of which the p orbital along the axis of Vzz holds 1.01 electrons, and the two across it 1.13 each on average; Sb4's valence shell holds 1.77 s and 3.28 p electrons, of which the p orbital along the axis of Vzz holds 1.01 electrons, and the two across it 1.14 each on average. These counts move charge from anions to cations, so they compare only between sites with like neighbours, and to about 0.03 electron. In our tests an imbalance of under 0.2 electron followed the gradient poorly. In a few test crystals an s electron was worth about −19 mm/s of shift, and a p electron +1."]}, "run_times": {"this_property": ["r²SCAN+rVV10 single point with electric field gradients, 2 runs (16 atoms): 19 s (500 k-points) and 20 s (192 k-points) on 16 vCPUs.", "r²SCAN+rVV10 single point (16 atoms, 192 k-points): 26 s on 16 vCPUs (Intel Xeon).", "Together these used 17 vCPU-minutes."]}}